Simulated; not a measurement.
{"formula": "Ba3PtAs", "space_group": "P2_1/c", "property": "band gap", "method": {"name": "HSE06, without phonons or spin–orbit coupling", "program": "dft", "known_error": "In our tests HSE06 closed several narrow gaps, of up to 0.3 eV, and an optical one of 0.75 eV. A zero can also be false where the real crystal has a lower symmetry."}, "caution": "The crystal's structure or ground state is in some doubt; see the notes after the results.", "values": {"band_gap_eV": 0.0}, "structure": {"cell": {"a": 9.461, "b": 8.46, "c": 8.965, "beta": 99.06}, "sites": [["Ba", "4e", 0.0644, 0.0052, 0.2132], ["Ba", "4e", 0.2849, 0.128, 0.5908], ["Ba", "4e", 0.3679, 0.7025, 0.4829], ["Pt", "4e", 0.055, 0.6827, 0.0143], ["As", "4e", 0.4179, 0.0564, 0.269]], "relaxed_in": "r²SCAN+rVV10", "starting_structure": "a calculated one from the Alexandria database"}, "ground_state": {"method": "r²SCAN+rVV10", "program": "dft", "energy_above_hull_meV_per_atom": 43, "band_gap_eV": 0.0, "band_gap_with_spin_orbit_eV": 0.0, "magnetic_order": "ferromagnetic", "kind_of_order_is_decided_in_this_method": false}, "notes_on_the_results": {"notes": ["Neither spin has a gap at the Fermi level in HSE06.", "The remaining notes are on the crystal's structure and ground state.", "The magnetic order is undecided, since a rougher run with opposed spins, which are slight within the atomic spheres, ended near or below parallel spins and wasn't followed up. DFT often gives a metal weak moments that the real one lacks, so this one's may not be real."]}, "run_times": {"this_property": ["HSE06 single point with band energies (20 atoms, 18 k-points, bands at 12 k-points, spin-polarised): 1.8 min on 32 vCPUs (Intel Xeon)."]}}